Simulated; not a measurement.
{"title": "Selective deposition: binding and first reactions of RuO₄ [ruthenium tetroxide] on bare Ru(10-10)", "notation": "A star marks what is bound to the surface.", "series": [{"series": "Selective deposition: RuO₄ [ruthenium tetroxide] on each surface", "what_changes": "the surface"}, {"series": "Selective deposition: each precursor on bare Ru(10-10)", "what_changes": "the precursor"}], "method": {"slab": "The slab was cut from the bulk crystal, with 8 atomic layers. The lowest 4 are held at the bulk's places. For this record DFT relaxed all but the 32 held atoms of the slab's 64 (Ru₆₄), in a periodic cell of 10.79 by 10.07 Å at 122° (0.92 nm²) that is 25 Å high.", "dft": "Plane-wave PAW DFT, with a cutoff of 540 eV (around which the plane waves fade out), a 3×3 mesh of k-points centred on Γ, Gaussian smearing of 0.2 eV and a dipole correction. Each gas is one molecule in a box, at the same cutoff. Structures were converged on r²SCAN+rVV10's own forces, to 0.03 eV/Å unless a doubt says otherwise, by our optimiser, in which a learned potential only chooses the next point. Each energy is then a single point with a search for lower electronic states, magnetic ones included. That search keeps the slab's magnetic order. The values in optB88-vdW, rev-vdW-DF2 and RPBE are such single points on r²SCAN+rVV10's structures, and not those methods' own minima or saddles. RPBE has no dispersion term, so can put a state that dispersion binds, as it does a large adsorbed molecule, far too high.", "search_for_poses": "Poses of the whole molecule were proposed by the learned potential PET-MAD-S 1.6.0 and another learned potential, from 208 starts and by brief heating. DFT relaxed 4 of the lowest. The bound state is the lowest that stayed whole, of those and of the reactions' own starts, and a lower one may exist.", "search_for_reactions": "The sorts of reaction were chosen by rule, from the molecule's groups and the face's sites. Each was searched with the potential PET-MAD (PET-MAD-S 1.6, learned from r²SCAN without spin), with D3(BJ) added, from many docked starts at a few sites of each kind and from the lowest poses, by climbing from half-made bonds and by driving them. DFT followed the likeliest paths of the likeliest sorts, going by their tops and by how firmly their products are held. A product is its own path's, and a lower one may lie at another site. A saddle has a negative curvature in DFT, and was followed down on both sides. No barrier was searched for between the gas, the bound state and a path's own start. A lower path, or another reaction altogether, may exist.", "warnings": "The optimiser's points go through the program's interface for dynamics, which can warn of a trajectory's energy whenever the search jumps to an unrelated structure. A real change of electronic state at a given structure shows against its single point, and is then listed as a doubt.", "states": "All of these are r²SCAN+rVV10's, unless a key names another method. An atom's number is its place in the cell, and a bonded neighbour is any atom within about 1.3 times the sum of the covalent radii, which at a saddle can be a mere contact. Energies count from the surface before the step, with any arriving gas far away. An imaginary wavenumber is from DFT's curvature along a direction that the optimiser's model gave, so its size is a lower limit. Atoms' moments are Hirshfeld's. Where a molecule has no bound empty level, its LUMO is a state of its box. A d band's centre is taken from 10 eV below the Fermi level to 5 eV above. The dipole is the whole cell's, and is positive where its positive end is on top. Lists of vibrations hold the other atoms still, and so can give a smaller imaginary one. Positions are those of the molecule and the atoms that hold it, with the vacuum along +z."}, "known_errors": ["This method's transition states missed our check against measurements: r²SCAN+rVV10 put 18 of 19, mostly of small molecules on silicon and metals, lower against the gas than experiments do, and was off by 0.38 eV on average (76% of their mean size, or 3.7 decades in a rate at 250 °C), and rev-vdW-DF2 by 0.30 eV (59%). A second check judged r²SCAN+rVV10's mean errors by pass marks that we fixed beforehand. Its measurements are mostly of small molecules, and its desorptions mostly of weakly bound ones, near 200 K. The 55 free-energy barriers to desorption from metals were 22% off, mostly too high, which passes, but is no better than guessing one value for all (rev-vdW-DF2 was 30% off, mostly too low, and misses). Without Au and Ag r²SCAN+rVV10's error is 32%, which would miss. The 31 on bare oxides and graphite were 18% off, which passes (rev-vdW-DF2 was 29% off, and misses). The 20 prefactors of desorption were 1.5 decades off, mostly too high, which only just passes, but is no better than guessing one value for all. The 16 free-energy barriers to a first reaction on metals were 26% off, mostly too low, which misses (rev-vdW-DF2 was 26% off, mostly too low, and misses). The 14 free-energy barriers to a layer's decomposition on metals were 51% off, mostly too high, which misses, and is no better than guessing one value for all (rev-vdW-DF2 was 50% off, and misses). The worst was four times too high, in a perfect layer that left its fragments no free site, and 3 more layers gave no value. The 10 chances that a precursor reacts at a collision were 4.2 decades off, too high in 8, which misses, and is no better than guessing one value for all (rev-vdW-DF2 was 4.0 decades off, too high in 8, and misses). About half of those references are our estimates from the dose that saturates a face, whereas the calculation is for its best site. The 12 chances that H₂ or CH₄ reacts at a collision with a metal were 1.6 decades off, too high in 12, which passes (rev-vdW-DF2 was 1.0 decades off, too high in 10, and passes). The 43 full layers' densities were 27% off, which misses. On metals the outcome was right for 42 of 43 molecules that react on heating, and 18 of 27 that leave whole, which misses. Another 5 of its slowest cases hadn't ended. No rate was checked for a precursor of Mo, Ru or Hf, on a native oxide, or for any precursor on a layer.", "In r²SCAN+rVV10, 39 bound states moved by 0.02 eV on average (1% of the binding), and by 0.2 eV at most. The tops of 34 fastest reactions moved by 0.11 eV (11% of the barrier): four were lower by 0.1 to 0.5 eV, and three were higher, the worst by 0.8 and 1.2 eV. Once a slower reaction's top fell by 0.5 eV, which made it the fastest. Both searches share their potentials and their rules for sites, so they can miss the same path.", "Outside the rates, energies are electronic ones, extrapolated to no smearing, with no zero-point, thermal or entropy terms and no spin–orbit coupling. They hold for this slab and coverage, and the slab's size wasn't varied for this case.", "The face is one ideal slab, without steps, defects or impurities other than any that its description names, and it carries one such molecule in each cell.", "These are calculated steps on ideal slabs, and no forecast of whether or where a film grows, even where the methods agree. A rule that we built on such steps called 22 of 50 published cases of selective deposition rightly (44%), where always saying “no selectivity” gets 25."], "binding": {"value": {"quantity": "adsorption energy, which is negative where it binds. With its sign turned it's the barrier to desorption, if none lies in the way of adsorption", "eV": {"r²SCAN+rVV10": -7.76, "optB88-vdW": -7.11, "rev-vdW-DF2": -7.13, "RPBE": -5.18}, "agreement": "The slab's 3 methods with dispersion agree on the sign, and span 0.65 eV, or 8% of r²SCAN+rVV10's value. RPBE, without dispersion, has the same sign as r²SCAN+rVV10."}, "relaxed_poses_above_the_lowest_in_r²SCAN+rVV10_eV": "0.00, 0.56 (it reacted), 0.60, 0.74. These are the relaxations' own energies, before any search for a lower magnetic state.", "held_by": "4 bonds between its Ru and the face's Ru and 8 bonds between its O and the face's Ru", "shortest_distances_Å": {"its Ru to the face's Ru": 2.53, "its O to the face's Ru": 2.01}, "its_most_stretched_bond": "Ru–O, by 23%", "states": {"the surface alone": {"bonded_neighbours_Å": {"Ru57": "8 Ru at 2.60 to 2.70", "Ru60": "8 Ru at 2.60 to 2.70"}, "bader_charges_e": {"Ru57": -0.05, "Ru60": -0.05}, "moments_muB": {"cell": 0.0, "Ru57": 0.77, "Ru60": 0.77}, "work_function_eV": 4.86, "d_band_centres_from_the_fermi_level_eV": {"Ru57": -1.68, "Ru60": -1.68}, "cell's_moment_by_method_muB": {"r²SCAN+rVV10": 0.0, "rev-vdW-DF2": 0.0, "optB88-vdW": 0.0, "RPBE": 0.0}, "dipole_e_Å": 0.01}, "the free molecule": {"bonded_neighbours_Å": {"Ru65": "O69 1.68, O66 1.68, O68 1.68, O67 1.68"}, "bader_charges_e": {"Ru65": 2.42}, "homo_lumo_gap_eV": {"r²SCAN+rVV10": 3.5}}, "the bound molecule": {"bonded_neighbours_Å": {"Ru57": "O68 2.05, O67 2.05, 9 Ru at 2.53 to 2.71", "Ru60": "O66 2.05, O69 2.05, 9 Ru at 2.53 to 2.71", "Ru65": "O68 2.07, O69 2.07, O66 2.07, O67 2.07, Ru60 2.53, Ru57 2.53, Ru52 2.57, Ru54 2.57"}, "bader_charges_e": {"Ru57": 0.45, "Ru60": 0.45, "Ru65": 1.04, "sum over the atoms from the gas": -2.58}, "moments_muB": {"cell": -0.42, "Ru57": 0.04, "Ru60": 0.04, "Ru65": 0.01}, "work_function_eV": 5.45, "dipole_e_Å": -0.3}}, "vibrations": {"method": "r²SCAN+rVV10, harmonic, with imaginary wavenumbers written as negative", "moving_atoms": "O4Ru", "zero_point_energy_less_the_reactants_eV": -0.03, "wavenumbers_per_cm": [507, 494, 465, 458, 436, 392, 378, 355, 330, 294, 266, 238, 230, 178, 154]}, "positions_Å": "Ru57 5.40 7.42 13.79; Ru58 2.71 11.63 13.81; Ru59 8.07 7.51 13.81; Ru60 5.39 11.71 13.80; Ru62 8.07 11.63 13.81; Ru63 2.71 7.51 13.81; Ru65 5.39 9.57 15.13; O66 6.74 11.13 15.23; O67 4.05 8.00 15.23; O68 6.74 8.00 15.23; O69 4.05 11.13 15.23"}, "notes_on_the_binding": ["In optB88-vdW the atoms' moments differ much from r²SCAN+rVV10's in the surface alone and the bound molecule.", "In rev-vdW-DF2 the atoms' moments differ much from r²SCAN+rVV10's in the surface alone and the bound molecule.", "In RPBE the atoms' moments differ much from r²SCAN+rVV10's in the surface alone and the bound molecule."], "reactions": [{"sort": "scission of its Ru–O bond", "equation": "RuO₄ → RuO₃* + O*", "reacting_bonds": {"where_the_path's_search_began": "with the molecule's Ru brought to a Ru atom bonded to eight Ru, and its O to a Ru atom bonded to eight Ru", "bonds_to_break": ["Ru65–O66"], "pairs_that_the_search_drew_together": ["Ru65–Ru60", "O66–Ru62"]}, "outcome": "One saddle was found on the path.", "values": [{"quantity": "barrier, from the bound molecule to the highest saddle", "eV": {"r²SCAN+rVV10": 0.6, "optB88-vdW": 0.54, "rev-vdW-DF2": 0.55, "RPBE": 0.49}, "agreement": "The slab's 3 methods with dispersion span 0.06 eV, or 10% of r²SCAN+rVV10's value."}, {"quantity": "energy of the highest saddle, from the reactants apart", "eV": {"r²SCAN+rVV10": -7.16, "optB88-vdW": -6.57, "rev-vdW-DF2": -6.59, "RPBE": -4.69}, "agreement": "The slab's 3 methods with dispersion agree on the sign, and span 0.59 eV, or 8% of r²SCAN+rVV10's value. RPBE, without dispersion, has the same sign as r²SCAN+rVV10."}, {"quantity": "reaction energy with all the products on the surface, from the reactants apart", "eV": {"r²SCAN+rVV10": -7.5, "optB88-vdW": -6.85, "rev-vdW-DF2": -6.89, "RPBE": -4.95}, "agreement": "The slab's 3 methods with dispersion agree on the sign, and span 0.65 eV, or 9% of r²SCAN+rVV10's value. RPBE, without dispersion, has the same sign as r²SCAN+rVV10."}], "notes": ["In the potential, 2 of the 23 paths that were found reached the product with no saddle.", "In optB88-vdW the atoms' moments differ much from r²SCAN+rVV10's in the surface before the step, the path's start, the saddle and the path's end.", "In rev-vdW-DF2 the atoms' moments differ much from r²SCAN+rVV10's in the surface before the step, the path's start, the saddle and the path's end.", "In RPBE the atoms' moments differ much from r²SCAN+rVV10's in the surface before the step, the path's start, the saddle and the path's end."], "states": [{"state": "the path's start", "is": "a minimum", "energy_eV": -7.76, "lengths_Å": {"Ru65–Ru60": 2.53, "O66–Ru62": 2.01}, "bonded_neighbours_Å": {"Ru60": "O69 2.05, O66 2.05, 9 Ru at 2.53 to 2.71", "Ru62": "O66 2.01, 8 Ru at 2.60 to 2.72", "Ru65": "O66 2.07, O68 2.07, O67 2.07, O69 2.07, Ru60 2.53, Ru57 2.53, Ru54 2.57, Ru52 2.57", "O66": "Ru62 2.01, Ru60 2.05, Ru65 2.07"}, "bader_charges_e": {"Ru60": 0.45, "Ru62": 0.27, "Ru65": 1.04, "O66": -0.91, "sum over the atoms from the gas": -2.58}, "moments_muB": {"cell": -0.42, "Ru60": 0.04, "Ru62": -0.43, "Ru65": 0.01, "O66": -0.01}, "work_function_eV": 5.45, "dipole_e_Å": -0.3, "other_bonds_since_the_reactants": "Ru52–Ru65, Ru54–Ru65, Ru57–Ru65, Ru57–O67, Ru57–O68, Ru58–O69, Ru59–O68, Ru60–O66 and 2 more formed"}, {"state": "the saddle", "is": "a saddle", "energy_eV": -7.16, "lengths_Å": {"Ru65–Ru60": 2.59, "O66–Ru62": 1.85}, "imaginary_wavenumber_per_cm": 177, "bonded_neighbours_Å": {"Ru60": "O66 2.00, O69 2.05, 9 Ru at 2.58 to 2.84", "Ru62": "O66 1.85, 8 Ru at 2.58 to 2.84", "Ru65": "O69 2.01, O67 2.08, O68 2.09, Ru57 2.49, Ru52 2.52, Ru60 2.59, Ru54 2.61", "O66": "Ru62 1.85, Ru60 2.00"}, "bader_charges_e": {"Ru60": 0.49, "Ru62": 0.35, "Ru65": 0.87, "O66": -0.85, "sum over the atoms from the gas": -2.68}, "moments_muB": {"cell": 1.02, "Ru60": 0.04, "Ru62": -0.15, "Ru65": 0.7, "O66": 0.0}, "work_function_eV": 5.37, "dipole_e_Å": -0.26, "other_bonds_since_the_reactants": "Ru52–Ru65, Ru54–Ru65, Ru57–Ru65, Ru57–O67, Ru57–O68, Ru58–O69, Ru59–O68, Ru60–O69 and 1 more formed"}, {"state": "the path's end", "is": "a minimum", "energy_eV": -7.5, "lengths_Å": {"Ru65–Ru60": 2.58, "O66–Ru62": 1.98}, "bonded_neighbours_Å": {"Ru60": "O66 2.06, O69 2.06, 9 Ru at 2.58 to 2.74", "Ru62": "O66 1.98, 8 Ru at 2.62 to 2.71", "Ru65": "O69 2.01, O68 2.09, O67 2.11, Ru57 2.49, Ru52 2.53, Ru60 2.58, Ru54 2.59", "O66": "Ru62 1.98, Ru55 2.01, Ru60 2.06"}, "bader_charges_e": {"Ru60": 0.45, "Ru62": 0.25, "Ru65": 0.83, "O66": -0.87, "sum over the atoms from the gas": -2.75}, "moments_muB": {"cell": 0.67, "Ru60": 0.09, "Ru62": -0.29, "Ru65": 0.72, "O66": 0.0}, "work_function_eV": 5.29, "dipole_e_Å": -0.22, "other_bonds_since_the_reactants": "Ru52–Ru65, Ru54–Ru65, Ru55–O66, Ru57–Ru65, Ru57–O67, Ru57–O68, Ru58–O69, Ru59–O68 and 3 more formed"}], "vibrations_at_its_top": {"method": "r²SCAN+rVV10, harmonic, with imaginary wavenumbers written as negative", "moving_atoms": "O4Ru", "zero_point_energy_less_the_reactants_eV": -0.05, "wavenumbers_per_cm": [572, 507, 494, 466, 395, 380, 365, 331, 298, 261, 225, 208, 170, 132, -158]}, "positions_Å": {"the saddle": "Ru52 -1.33 1.06 12.92; Ru54 1.33 1.08 12.98; Ru57 0.01 -1.11 13.78; Ru58 -2.63 3.14 13.80; Ru59 2.64 -1.00 13.82; Ru60 -0.05 3.20 13.81; Ru62 2.79 3.20 13.81; Ru63 -2.72 -1.01 13.81; Ru65 -0.13 0.97 15.14; O66 1.48 3.67 15.02; O67 -1.43 -0.65 15.23; O68 1.29 -0.55 15.25; O69 -1.34 2.58 15.29", "the path's end": "Ru52 -1.34 1.05 12.92; Ru54 1.33 1.08 12.97; Ru55 1.36 5.33 13.03; Ru57 0.01 -1.10 13.79; Ru58 -2.67 3.13 13.83; Ru59 2.64 -1.00 13.82; Ru60 0.04 3.19 13.79; Ru62 2.69 3.19 13.74; Ru63 -2.71 -0.99 13.83; Ru65 -0.10 1.00 15.13; O66 1.45 4.34 14.78; O67 -1.43 -0.64 15.24; O68 1.29 -0.55 15.26; O69 -1.30 2.60 15.24"}}], "rates": {"about": "Rates are by transition-state theory, from each named method's energies on r²SCAN+rVV10's structures, with a value for each temperature. The spread is the range of the methods' logarithms. rev-vdW-DF2 and optB88-vdW are close kin, so their agreement shows little. Gases are ideal, with their translation, rigid rotation, symmetry number and spin. Calculated vibrations are r²SCAN+rVV10's harmonic ones, of the whole molecule and of the surface's light atoms that it engages. A small imaginary one counts as real, and any under 50 cm⁻¹ is raised to that. Every site is taken to cover 0.2 nm², to match the calculated one, to ignore its neighbours and to trap each molecule that strikes it while it's empty. Desorption follows from that by detailed balance. “At once” marks a constant over kT/h, about 10¹³ s⁻¹, where this theory fails and no spread is given. A reaction's rate is how fast an unreacted site is converted for good, if that were its only reaction. A product can fall back until its by-product leaves, or until a further step uses it up, which is assumed to take a second. Only the time that a site spends unreacted is counted, so a rate can exceed that step's. The rate includes the wait for a molecule, so it can't exceed the collisions, and methods that all reach that limit may still differ on the barrier. Tunnelling, other conformers and a weakly bound molecule's free gliding are left out, so the spread isn't the whole error. These are single steps on an ideal face, and not rates of growth.", "celsius": [150, 250, 350, 450], "gas_pressure_Pa": 10, "log10_collisions_with_a_site_per_second": [4.3, 4.3, 4.2, 4.2], "the_whole_molecule": {"vibrations": "calculated", "entropy_of_adsorption_J_per_mol_K_at_250_C_and_1_bar": -188, "desorption": {"log10_prefactor_per_second_at_250_C": 17.9, "arrhenius_activation_energy_eV_at_250_C": {"r²SCAN+rVV10": 7.71, "rev-vdW-DF2": 7.08, "optB88-vdW": 7.06}, "log10_rate_constant_per_second": {"r²SCAN+rVV10": [-74.0, -56.4, -44.5, -35.9], "rev-vdW-DF2": [-66.5, -50.3, -39.4, -31.5], "optB88-vdW": [-66.2, -50.1, -39.2, -31.4], "spread": [7.8, 6.3, 5.3, 4.5]}}, "log10_share_of_sites_taken_if_it_did_not_react": {"r²SCAN+rVV10": [0.0, 0.0, 0.0, 0.0], "rev-vdW-DF2": [0.0, 0.0, 0.0, 0.0], "optB88-vdW": [0.0, 0.0, 0.0, 0.0], "spread": [0.0, 0.0, 0.0, 0.0]}}, "reactions": [{"equation": "RuO₄ → RuO₃* + O*", "note": "By r²SCAN+rVV10 at 150 °C its product mostly falls back, so its rate rests on the assumed further step, and would be higher if that is quicker, as when its parts move apart on the metal or one of them desorbs.", "vibrations": "calculated", "over_its_transition_state_from_the_bound_molecule": {"log10_prefactor_per_second_at_250_C": 13.1, "arrhenius_activation_energy_eV_at_250_C": {"r²SCAN+rVV10": 0.6, "rev-vdW-DF2": 0.54, "optB88-vdW": 0.54}, "log10_rate_constant_per_second": {"r²SCAN+rVV10": [6.0, 7.4, 8.3, 9.0], "rev-vdW-DF2": [6.7, 7.9, 8.8, 9.4], "optB88-vdW": [6.7, 8.0, 8.8, 9.4], "spread": [0.7, 0.6, 0.5, 0.4]}}, "log10_reverse_rate_constant_per_second": {"r²SCAN+rVV10": [8.9, 9.7, 10.2, 10.6], "rev-vdW-DF2": [9.3, 10.0, 10.4, 10.8], "optB88-vdW": [9.5, 10.2, 10.6, 10.9], "spread": [0.6, 0.5, 0.4, 0.3]}, "log10_rate_of_first_reaching_its_product_per_site_per_second": {"r²SCAN+rVV10": [4.3, 4.3, 4.2, 4.2], "rev-vdW-DF2": [4.3, 4.3, 4.2, 4.2], "optB88-vdW": [4.3, 4.3, 4.2, 4.2], "spread": [0.0, 0.0, 0.0, 0.0]}, "log10_rate_per_site_per_second": {"r²SCAN+rVV10": [-2.9, -2.3, -1.9, -1.6], "rev-vdW-DF2": [-2.6, -2.0, -1.7, -1.4], "optB88-vdW": [-2.8, -2.2, -1.8, -1.5], "spread": [0.3, 0.3, 0.2, 0.2]}}]}, "run_times": ["placing of the adsorbate's starts, by geometry alone: 2 s on 4 vCPUs (Intel Xeon).", "relaxations with a learned potential, and not DFT, 2 runs (69 atoms): 2 to 28 s each on one shared H100.", "anneals by molecular dynamics, and relaxations with a learned potential, and not DFT, 2 runs (69 atoms): 38 s each on one shared H100.", "search for poses with the learned potential PET-MAD-S 1.6.0 and D3 (69 atoms): 534 s on 16 vCPUs (Intel Xeon).", "r²SCAN+rVV10 relaxation, with the learned potential PET-MAD choosing the steps, 6 runs (64 to 69 atoms): 215 to 3,831 s each on 16 vCPUs (AMD EPYC, Intel Xeon).", "r²SCAN+rVV10 single point, with a search for lower electronic states, 6 runs (64 to 69 atoms): 499 to 5,255 s each on 16 vCPUs (AMD EPYC, Intel Xeon).", "r²SCAN+rVV10 relaxation of a molecule in the DFT code, with the learned potential PET-MAD choosing the steps (5 atoms): 27 s on 8 vCPUs (AMD EPYC).", "r²SCAN+rVV10 single point of a molecule in the DFT code, with a search for lower electronic states (5 atoms): 35 s on 8 vCPUs (AMD EPYC).", "search for the step's paths with the learned potential PET-MAD and D3(BJ) (69 atoms): 3,129 s on 16 vCPUs (AMD EPYC).", "r²SCAN+rVV10 search for saddles and their ends in the DFT code, with the learned potential PET-MAD choosing the steps (69 atoms): 36,751 s on 32 vCPUs (Intel Xeon).", "rev-vdW-DF2 single point of a molecule in the DFT code, with a search for lower electronic states (5 atoms): 14 s on 8 vCPUs (AMD EPYC).", "optB88-vdW single point of a molecule in the DFT code, with a search for lower electronic states (5 atoms): 13 s on 8 vCPUs (AMD EPYC).", "RPBE single point of a molecule in the DFT code, with a search for lower electronic states (5 atoms): 11 s on 8 vCPUs (AMD EPYC).", "rev-vdW-DF2 single point, with a search for lower electronic states, 2 runs (64 to 69 atoms): 225 to 656 s each on 16 vCPUs (AMD EPYC, Intel Xeon).", "optB88-vdW single point, with a search for lower electronic states, 2 runs (64 to 69 atoms): 353 to 561 s each on 16 vCPUs (AMD EPYC, Intel Xeon).", "RPBE single point, with a search for lower electronic states, 2 runs (64 to 69 atoms): 255 to 272 s each on 16 vCPUs (AMD EPYC).", "rev-vdW-DF2 single points on 3 structures in the DFT code, with a search for lower electronic states (69 atoms): 1,474 s on 16 vCPUs (Intel Xeon).", "optB88-vdW single points on 3 structures in the DFT code, with a search for lower electronic states (69 atoms): 1,090 s on 16 vCPUs (AMD EPYC).", "RPBE single points on 3 structures in the DFT code, with a search for lower electronic states (69 atoms): 1,148 s on 16 vCPUs (AMD EPYC).", "r²SCAN+rVV10 force constants by finite differences in the DFT code, 3 runs (69 atoms): 4,466 to 9,275 s each on 16 vCPUs (Intel Xeon).", "r²SCAN+rVV10 force constants by finite differences in the DFT code (5 atoms): 96 s on 8 vCPUs (AMD EPYC)."]}